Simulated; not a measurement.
{"formula": "NiSe3O9", "space_group": "Cc", "property": "refractive index and optical absorption", "method": {"name": "r²SCAN+U by independent particles, moved to HSE06's gap, without excitons, local fields, phonons or spin–orbit coupling", "program": "dft", "known_error": "We have no test on magnets, and in our tests on 54 other crystals with direct gaps over 1.2 eV, it missed the refractive index measured below the gap by 3% on average."}, "notes": ["In a magnet one shift for all transitions is crude, and those within an ion's own shell, which colour many such crystals, are missing.", "The onsets share the error of HSE06's gap. In our tests on 44 magnetic insulators of 3d metals, HSE06 missed the measured gap, mostly an edge of absorption, by 0.7 eV on average, and was usually too wide.", "Coordinates of k are in the reciprocal axes of the conventional cell.", "The remaining notes are on the crystal's structure and ground state.", "In our tests on oxides of divalent Mn or Ni, the gap in r²SCAN with a U was mostly too narrow, by up to 1.8 eV.", "r²SCAN+U can choose the wrong magnetic order, or give one to a crystal that really has none."], "values": {"refractive_index_at_long_wavelengths": 1.86, "electronic_permittivity": 3.48, "refractive_index_at_589_nm": 1.91, "refractive_index_at_589_nm_by_polarisation": {"nearly perpendicular to the ab plane": 1.9, "along b": 1.91, "at 5° from a": 1.93}, "birefringence_at_long_wavelengths": 0.018, "birefringence_at_589_nm": 0.022, "abbe_number": 25, "onset_of_direct_absorption_at_1_per_μm_eV": 4.26, "onset_above_band_gap_eV": 0.09, "onset_of_direct_absorption_at_10_per_μm_eV": 4.41, "direct_absorption_at_589_nm_per_μm": 0, "efficiency_of_an_ideal_solar_cell_0.5_μm_thick_by_direct_absorption_percent": 0.0}, "structure": {"cell": {"a": 13.826, "b": 6.294, "c": 9.906, "beta": 120.07}, "sites": [["Ni", "4a", 0, 0.2352, 0], ["Se", "4a", 0.1048, 0.1112, 0.77], ["Se", "4a", 0.2433, 0.4972, 0.739], ["Se", "4a", 0.3961, 0.0584, 0.7139], ["O", "4a", 0.0001, 0.1622, 0.7991], ["O", "4a", 0.06, 0.0614, 0.5872], ["O", "4a", 0.1545, 0.3847, 0.7975], ["O", "4a", 0.1686, 0.3254, 0.1095], ["O", "4a", 0.2071, 0.0263, 0.3956], ["O", "4a", 0.2764, 0.3045, 0.656], ["O", "4a", 0.3433, 0.4073, 0.3995], ["O", "4a", 0.4487, 0.0337, 0.9029], ["O", "4a", 0.4868, 0.1997, 0.6913]], "relaxed_in": "r²SCAN+U (U = 2.4 eV on Ni)", "starting_structure": "a calculated one from the Alexandria database"}, "ground_state": {"method": "r²SCAN+U", "program": "dft", "energy_above_hull_meV_per_atom": 59, "magnetic_order": "antiferromagnetic"}, "notes_on_the_results": {"notes": ["Every transition is moved up by 1.08 eV, which makes the least direct gap 4.26 eV, as in HSE06. The band gap in HSE06 is 4.17 eV, and without phonons nothing is absorbed between the two.", "The transition across r²SCAN+U's least direct gap, at a point near k = (0.32, 0.43, 0.15), is weak: its Kane energy 2|p|²/m is 0.06 eV, as a mean over polarisations. No transition at that point up to 3.0 eV higher has a mean Kane energy of 1 eV.", "The polarisations' onsets lie close together: their spread, from where one reaches 1 per μm to where all do, is 0.03 eV.", "Up to 11 eV, the mean ε₂, smoothed, has 5 peaks, of which the lowest in energy and the most prominent are 1.8 at 4.5 eV, 2.8 at 5.9 eV, 2.8 at 7.5 eV and 2.9 at 8.8 eV."]}, "run_times": {"this_property": ["HSE06 single point with band energies (26 atoms, 18 k-points, bands at 5 k-points, spin-polarised): 13 min on 16 vCPUs (AMD EPYC).", "r²SCAN+U single point with independent-particle optics, 2 runs (26 atoms, 144 k-points, spin-polarised): 5.3 min (1 k-point for the optics, 52 empty bands) and 38 min (90 empty bands) on 16 vCPUs (Intel Xeon).", "Together these used 15 vCPU-hours."]}}